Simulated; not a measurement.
{"material": "amorphous Hf₉₀Si₁₀ oxide", "family": "amorphous high-κ oxides", "design": {"base": "Hf", "second": "Si", "second_percent": 10, "third": null, "third_percent": 0, "fourth": null, "fourth_percent": 0, "nitrogen": 0}, "nominal_atomic_percent": {"Hf": 30.0, "O": 66.67, "Si": 3.33}, "method": "One cell of this glass, which learned potentials quenched from the melt and DFT then relaxed. One cell's values scatter about the glass's. Springs kept the hot anions from pairing. So fast a quench leaves more disorder than a real glass has, and the composition may really crystallise or unmix. VASP then calculated the cells in r²SCAN+rVV10 at one k-point, without spin. A cell counts as relaxed if no force is over 0.15 eV/Å. A learned potential proposes how the ions follow a strain or a field, and directions in which it slides are pinned. That can leave one cell's modulus a fifth too high. The moduli are Voigt's averages, an upper bound. Neighbours are counted within 1.32 times the cation's usual distance to its three nearest anions, and their means are over the cations. The mean bond length averages each kind of bond's median. The formation energy is from the elements' crystals and molecules, whose runs had their own cutoff and k-meshes, with no correction. The electrons' responses are plain r²SCAN's. The spectrum is of independent electrons on a finer mesh, with the empty bands raised by HSE06's shift. Tauc's line is fitted where α is 30,000 to 200,000 per cm, and no gap is given where it ends well below the cells' lowest transitions. The index is at 633 nm, from ε∞ in a finite field, with that spectrum's dispersion.", "check_against_measurements": {"summary": "Against measurements on dense films and bulk glasses of oxides and oxynitrides, this method's mean error, and its root-mean-square error in a change, were: density 1% low and 5% (45 cases); Young's modulus 18% low and 21% (29 cases); index 1% high and 3% (34 cases); dielectric constant κ 3% low and 37% (76 cases); Tauc gap 13% low and 23% (31 cases, and 1 with no value). Over amorphous materials of all sorts, they were 1% high and 2% for 50 bond lengths, and 1% high and 13% for 53 coordination numbers. No formation energy or thermal conductivity was compared.", "properties": {"density": {"bar": "met", "least_change_taken_as_resolved": "12%"}, "Young's modulus": {"bar": "missed, with an error in a change of 21% (23% among films), against a bar of 11% and 64% for predicting no change", "least_change_taken_as_resolved": "26%"}, "refractive index": {"bar": "missed, with an error in a change of 4.1% among films, against a bar of 3.5% and 19% for predicting no change", "least_change_taken_as_resolved": "7%"}, "dielectric constant κ": {"bar": "missed, with an error in a change of 37% (45% among films), against a bar of 15% and 90% for predicting no change", "least_change_taken_as_resolved": "57%"}, "Tauc gap": {"bar": "missed, with an error in a change of 23%, against a bar of 9% and 39% for predicting no change", "least_change_taken_as_resolved": "26%"}, "mean bond length": {"bar": "missed, with an error in a change of 2.7% among films, against a bar of 2% and 22% for predicting no change", "least_change_taken_as_resolved": "4%"}, "mean coordination number": {"bar": "missed, with an error in a change of 13% (15% among films), against a bar of 10% and 69% for predicting no change", "least_change_taken_as_resolved": "17%"}}}, "atoms_in_the_cell": {"Hf": 30, "O": 66, "Si": 3}, "density_g_per_cm3": 8.826, "mean_coordination": 6.0, "mean_bond_length_angstrom": 2.075, "formation_energy_ev_per_atom": -3.643, "static_dielectric_constant": 18.812, "refractive_index": 2.044, "tauc_gap_ev": 5.557, "electronic_dielectric_constant": 4.063, "hse06_gap_between_levels_at_gamma_ev": 5.506, "failures": ["It gave no elastic constants. They came out unstable, which this method's noise can cause."], "structure_from_the_learned_potential": {"cubic_cell_side_angstrom": 10.751, "positions_angstrom": {"Hf": [[1.854, 8.992, 4.408], [5.781, 1.851, 2.458], [5.571, 5.94, 7.978], [10.445, 8.777, 8.676], [7.762, 6.851, 0.071], [7.326, 9.251, 8.305], [3.136, 2.951, 7.224], [6.988, 3.324, 10.141], [5.279, 7.948, 4.58], [4.211, 4.516, 4.783], [9.032, 8.714, 5.066], [2.097, 10.456, 9.499], [9.552, 5.498, 3.137], [3.236, 8.146, 7.547], [10.716, 0.711, 6.372], [10.704, 2.728, 0.834], [1.456, 2.958, 4.336], [2.058, 5.567, 1.756], [1.939, 0.412, 1.91], [3.253, 2.694, 10.741], [9.213, 0.788, 3.349], [0.739, 5.911, 5.895], [9.284, 5.698, 8.287], [3.676, 0.52, 5.239], [1.827, 5.519, 9.241], [3.977, 7.93, 0.357], [5.278, 5.161, 2.013], [5.147, 0.755, 8.687], [10.212, 8.481, 1.544], [6.94, 1.265, 5.62]], "O": [[6.914, 7.372, 8.865], [2.16, 0.483, 3.943], [8.024, 5.004, 4.335], [2.862, 9.717, 0.516], [9.479, 1.746, 7.53], [8.816, 10.431, 9.08], [0.414, 6.672, 2.111], [6.513, 3.536, 1.314], [3.473, 2.608, 4.936], [2.062, 7.156, 5.008], [8.009, 8.907, 0.528], [0.094, 4.718, 8.867], [1.91, 4.197, 6.109], [3.87, 1.432, 1.706], [2.746, 4.738, 3.504], [1.609, 1.355, 0.046], [9.621, 3.88, 1.927], [3.919, 9.307, 4.07], [3.717, 6.81, 1.999], [6.37, 10.478, 7.1], [5.444, 0.789, 4.304], [9.973, 7.016, 4.665], [5.285, 6.082, 3.932], [0.545, 10.637, 8.16], [1.694, 8.502, 8.794], [1.129, 9.288, 2.535], [5.766, 4.502, 9.226], [3.144, 1.457, 8.85], [0.191, 9.639, 5.413], [1.487, 2.531, 2.365], [5.374, 3.599, 3.475], [4.932, 7.479, 6.486], [5.914, 6.438, 0.643], [7.403, 5.562, 7.002], [6.255, 10.157, 9.859], [8.705, 6.833, 1.828], [4.253, 7.132, 9.135], [3.006, 3.943, 9.004], [8.219, 5.002, 9.968], [1.768, 1.613, 6.348], [7.092, 8.513, 4.682], [9.251, 9.498, 3.097], [1.398, 4.149, 0.338], [8.867, 8.804, 7.131], [0.313, 4.654, 4.19], [3.819, 4.342, 1.017], [7.57, 1.819, 3.645], [9.618, 4.685, 6.466], [2.2, 6.717, 0.036], [2.813, 9.691, 6.251], [7.178, 1.763, 8.74], [2.292, 6.325, 7.461], [10.506, 1.798, 4.558], [4.562, 4.529, 6.768], [3.919, 9.819, 8.691], [8.653, 0.164, 5.35], [9.162, 2.238, 10.193], [10.583, 7.023, 7.415], [7.351, 3.11, 6.073], [10.464, 0.886, 1.786], [5.447, 9.008, 1.271], [6.967, 0.488, 1.465], [9.479, 7.291, 9.707], [4.734, 1.593, 6.835], [5.163, 2.124, 10.22], [0.137, 9.36, 10.644]], "Si": [[8.085, 4.539, 5.87], [6.683, 9.852, 0.691], [8.768, 1.311, 8.897]]}}, "structure_relaxed_by_dft": {"cubic_cell_side_angstrom": 10.691, "positions_angstrom": {"Hf": [[1.807, 8.941, 4.38], [5.745, 1.855, 2.47], [5.53, 5.888, 7.923], [10.38, 8.728, 8.623], [7.722, 6.783, 0.09], [7.257, 9.168, 8.246], [3.13, 2.927, 7.195], [6.964, 3.276, 10.109], [5.213, 7.903, 4.469], [4.093, 4.509, 4.78], [8.963, 8.658, 5.012], [2.068, 10.391, 9.444], [9.503, 5.453, 3.123], [3.226, 8.097, 7.474], [10.633, 0.714, 6.297], [10.646, 2.72, 0.79], [1.435, 2.909, 4.281], [2.069, 5.584, 1.738], [1.903, 0.397, 1.888], [3.239, 2.694, 0.016], [9.076, 0.788, 3.259], [0.751, 5.867, 5.867], [9.219, 5.667, 8.261], [3.659, 0.506, 5.187], [1.784, 5.496, 9.204], [4.023, 7.899, 0.371], [5.273, 5.13, 2.027], [5.115, 0.734, 8.659], [10.136, 8.439, 1.481], [6.888, 1.27, 5.61]], "O": [[6.942, 7.278, 8.83], [2.098, 0.487, 3.93], [7.959, 4.998, 4.312], [2.891, 9.677, 0.51], [9.359, 1.723, 7.437], [8.756, 10.346, 9.013], [0.386, 6.63, 2.076], [6.506, 3.542, 1.335], [3.455, 2.564, 4.895], [2.114, 7.116, 5.006], [8.029, 8.856, 0.535], [0.082, 4.629, 8.797], [2.022, 4.223, 5.98], [3.838, 1.424, 1.718], [2.672, 4.697, 3.441], [1.586, 1.365, 0.024], [9.554, 3.832, 1.918], [3.855, 9.293, 4.041], [3.713, 6.833, 2.055], [6.304, 10.385, 7.047], [5.429, 0.749, 4.268], [9.966, 6.975, 4.649], [5.241, 6.005, 3.94], [0.529, 10.59, 8.089], [1.679, 8.452, 8.711], [1.111, 9.22, 2.5], [5.765, 4.474, 9.198], [3.141, 1.455, 8.819], [0.17, 9.566, 5.401], [1.481, 2.506, 2.309], [5.256, 3.563, 3.445], [4.917, 7.451, 6.4], [5.847, 6.462, 0.64], [7.378, 5.565, 6.97], [6.242, 10.085, 9.85], [8.607, 6.781, 1.863], [4.283, 7.126, 9.062], [2.99, 3.939, 8.963], [8.196, 4.953, 9.948], [1.696, 1.685, 6.323], [7.029, 8.445, 4.615], [9.205, 9.428, 3.061], [1.387, 4.166, 0.337], [8.8, 8.716, 7.081], [0.281, 4.595, 4.202], [3.81, 4.359, 1.0], [7.497, 1.899, 3.679], [9.573, 4.657, 6.44], [2.264, 6.717, 0.026], [2.763, 9.662, 6.225], [7.098, 1.724, 8.676], [2.307, 6.259, 7.429], [10.414, 1.757, 4.471], [4.567, 4.471, 6.743], [3.906, 9.748, 8.639], [8.572, 0.138, 5.275], [9.087, 2.213, 10.11], [10.545, 6.967, 7.412], [7.286, 3.116, 6.086], [10.384, 0.885, 1.746], [5.473, 9.003, 1.372], [7.079, 0.502, 1.525], [9.504, 7.232, 9.742], [4.716, 1.575, 6.797], [5.155, 2.087, 10.227], [0.199, 9.376, 10.564]], "Si": [[8.037, 4.524, 5.844], [6.714, 9.812, 0.739], [8.688, 1.279, 8.82]]}}, "run_times": ["melt and quench on the learned potential PET-MAD-S 1.6 (with VASP's single points, to correct its pressure), 6 runs (99 to 102 atoms): 4,457 to 9,176 s each on 4 vCPUs (AMD EPYC, Intel Xeon).", "r²SCAN+rVV10 relaxation in VASP, 6 runs (99 to 102 atoms): 257 to 559 s each on 16 vCPUs (AMD EPYC, Intel Xeon).", "r²SCAN response to a field in VASP, 4 runs (99 to 102 atoms): 782 to 2,155 s each on 16 vCPUs (AMD EPYC, Intel Xeon).", "r²SCAN+rVV10 force constants in VASP, 4 runs (99 to 102 atoms): 500 to 1,377 s each on 16 vCPUs (AMD EPYC, Intel Xeon).", "r²SCAN+rVV10 elastic constants in VASP, 5 runs (99 to 102 atoms): 797 to 1,768 s each on 16 vCPUs (AMD EPYC, Intel Xeon).", "HSE06 levels in VASP, 4 runs (99 to 102 atoms): 162 to 209 s each on 16 vCPUs (AMD EPYC, Intel Xeon).", "r²SCAN optical spectrum in VASP, 4 runs (99 to 102 atoms): 736 to 993 s each on 16 vCPUs (AMD EPYC).", "r²SCAN+rVV10 elastic constants in VASP, with no result: 864 s on 16 vCPUs (AMD EPYC)."]}